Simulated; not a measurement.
{"formula": "Ta2FeRu5B2", "space_group": "P4/mbm", "property": "orbital make-up of the electronic states", "method": {"name": "r²SCAN, with Löwdin's projections of the states", "program": "our DFT code", "known_error": "In our tests on 61 crystals, our DFT code and VASP agreed within 0.05 eV on a centre and 1 point on a share nine times in ten, but another choice of orbitals often changes a share by 10 to 60% of itself, and typically moves a centre by 0.1 eV, or by 0.3 for an early metal's d and 0.7 for a metal's p."}, "notes": ["Our DFT code projects the states on free atoms' orbitals, made orthogonal by Löwdin's method, and our own script averages over energy, so counts and shares are approximate.", "A shell's centre is the mean energy of the middle 80% of its filled states, over all its element's atoms, and its marks are the means around their 10% and 90% points. Its count includes its share of the bonds, so a formally empty shell has one too.", "Energies are from the Fermi level, and states are counted down to −12 eV, or −17 for Ta 5d and B 2p. A shell may have gaps between its marks, so its centre is a mean and needn't be a level. Weight in a distant band can pull a mark far out, and the centre too.", "Densities of states are of both spins, and are converged to about 5%, except beside narrow peaks and in dips. Those at the Fermi level are averaged over about 0.1 eV, so beside a steep edge they take in its tail.", "The rest of the states lies in shells that aren't named, such as most elements' outer s, or in no orbital, as between the atoms. Most metals' empty p shells aren't projected on, so their neighbours' counts and shares take in part of that weight.", "These states are calculated without spin–orbit coupling, which would split Ta 5d.", "The remaining notes are on the crystal's structure and ground state.", "r²SCAN can give a metal moments that are too large, or that the real one lacks, and can choose the wrong order."], "values": {"filled_shells": {"Ta 5d": {"electrons_per_atom": 3.7, "centre_eV": -3.14, "lower_mark_eV": -5.9, "upper_mark_eV": -0.9}, "Fe 3d": {"electrons_per_atom": 6.4, "centre_eV": -3.62, "lower_mark_eV": -5.3, "upper_mark_eV": -1.4}, "Ru 4d": {"electrons_per_atom": 7.3, "centre_eV": -3.16, "lower_mark_eV": -5.9, "upper_mark_eV": -1.0}, "B 2p": {"electrons_per_atom": 2.5, "centre_eV": -4.69, "lower_mark_eV": -6.8, "upper_mark_eV": -1.6}}, "states_at_the_fermi_level_per_eV_per_atom": 0.33, "mean_states_per_eV_per_atom_in_ranges_from_the_fermi_level": {"−1.5 to 0 eV": 0.69, "−0.3 to 0 eV": 0.44, "0 to 0.3 eV": 0.32, "0 to 1.5 eV": 0.61}, "shares_at_the_fermi_level_percent": {"Ru 4d": 52, "Ta 5d": 26, "Fe 3d": 9, "B 2p": 4, "the rest": 9}, "states_at_the_fermi_level_per_eV_per_atom_of_its_element": {"Ta 5d": 0.43, "Fe 3d": 0.3, "Ru 4d": 0.35, "B 2p": 0.072}}, "structure": {"cell": {"a": 9.202, "c": 2.99}, "sites": [["Ta", "4g", 0.1767, 0.6767, 0], ["Fe", "2a", 0, 0, 0], ["Ru", "2c", 0, 0.5, 0.5], ["Ru", "8j", 0.0716, 0.2139, 0.5], ["B", "4g", 0.375, 0.875, 0]], "relaxed_in": "r²SCAN", "starting_structure": "a calculated one from the Alexandria database"}, "ground_state": {"method": "r²SCAN", "program": "our DFT code", "energy_above_hull_meV_per_atom": 0, "magnetic_order": "antiferromagnetic"}, "notes_on_the_results": {"notes": ["Within 1.5 eV of the Fermi level the density of states, per eV and atom and averaged over about 0.1 eV, is highest (1.17) at the upper end of that range. Within 1.5 eV of the Fermi level it is lowest (0.28) at +0.70 eV."]}, "run_times": {"this_property": ["Our DFT code, r²SCAN single point with density of states (20 atoms, 192 k-points, 1,078-point k-mesh for the density of states, spin-polarised): 94 s on 16 vCPUs (Intel Xeon)."]}}